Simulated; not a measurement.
{"formula": "VB", "space_group": "Cmcm", "property": "dilute substitutional solute", "of": {"solute": "Au"}, "method": {"name": "r²SCAN supercell, relaxed in a fixed cell and corrected for its strain", "program": "dft", "known_error": "In pure non-magnetic metals, plain r²SCAN missed 22 measured heats of solution by 0.13 eV on average and up to 0.5, 32 changes of volume by 0.6 Å³ and up to 3.8, with transition metals' the worst, and 18 bindings with a vacancy by 0.07 eV and up to 0.2, and all three heats at saturation were 0.3 to 0.7 eV too high; no compound was checked."}, "notes": ["One atom of Au took the place of one of V or B in a supercell of 96 atoms that repeats every 10.0 Å, and the atoms were relaxed in the fixed cell. Each of two unlike sites was calculated.", "No site between the atoms was calculated. Each relaxation kept its starting symmetry, so a lower form with less would have been missed. Zero-point motion and the entropy of vibrations are left out."], "caution": "Some of these results are doubtful; see the notes after them.", "values": {"replaces": "V", "heat_of_solution_from_its_element_eV": 3.71, "chemical_potential_of_the_replaced_atom_for_that_heat_from_its_element_eV": -1.21, "heat_of_solution_at_saturation_eV": 3.71, "change_of_volume_Å3_per_solute_atom": 5.6}, "structure": {"cell": {"a": 3.031, "b": 8.004, "c": 2.957}, "sites": [["V", "4c", 0, 0.1476, 0.25], ["B", "4c", 0, 0.4373, 0.25]], "relaxed_in": "r²SCAN", "starting_structure": "a measured one from the Crystallography Open Database"}, "ground_state": {"method": "r²SCAN", "program": "dft", "energy_above_hull_meV_per_atom": 0, "magnetic_order": "none"}, "notes_on_the_results": {"notes": ["Its heat of solution on V is 3.71 eV, counted from fcc Au (space group Fm-3m). That is for the growth of the host that favours the solute most, with a chemical potential, counted from the element at 0 K, of −1.21 eV for V, in equilibrium with solid V₅B₆ from the Materials Project. It would be 5.81 eV on B, in the growth that favours each. So those differences aren't site preferences. In a growth in which the host is poorest in V, the Au prefers the site of V to that of B by 3.00 eV. In a growth in which the host is poorest in B, the Au prefers the site of V to that of B by 1.20 eV. None of the compounds of Au that were calculated would form first in that growth, so the heat at saturation is the same. The higher that is, the less dissolves.", "Relaxing moves the nearest atoms: 7 B by 0.09 Å outwards on average. By the cell's stress and the host's bulk modulus, each atom of Au would swell the crystal by 5.6 Å³, or 63% of a mean atom's volume. For the fixed cell's strain, 0.02 eV has been taken off its energy there. For so large a misfit, larger cells changed the heats by up to 0.2 eV in our tests. No moment was put on the solute."]}, "run_times": {"this_property": ["Choice of a supercell: 3 s on 16 vCPUs (AMD EPYC).", "r²SCAN single point, 7 runs: from 20 s (4 atoms, 4,608 k-points) to 3.8 min (96 atoms, 192 k-points) on 16 vCPUs (AMD EPYC), summing to 12 min.", "r²SCAN relaxation in a fixed cell, 4 runs (96 atoms, 3×3×3 k-mesh): from 67 s (4 steps) to 91 s (6 steps) on 16 vCPUs (AMD EPYC), summing to 5.2 min.", "Together these used 4.6 vCPU-hours.", "Its runs, timed or not, include those on the perfect crystal, but not any shared ones behind its elements' energies and its competing phases."]}}